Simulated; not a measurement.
{"material": "amorphous Sb₃₄Ge₁₁Se₅₅", "family": "infrared chalcogenide glasses", "design": {"base": "Se", "second": "Sb", "second_percent": 34, "third": "Ge", "third_percent": 11, "fourth": null, "fourth_percent": 0}, "nominal_atomic_percent": {"Ge": 11.0, "Sb": 34.0, "Se": 55.0}, "method": "One cell of this glass, which learned potentials quenched from the melt and DFT then relaxed. One cell's values scatter about the glass's. The melts were cooled under a load, which was chosen to bring six trial glasses near their measured densities. So fast a quench leaves more disorder than a real glass has, and the composition may really crystallise or unmix. VASP then calculated the cells in r²SCAN+rVV10 at one k-point, without spin. A cell counts as relaxed if no force is over 0.15 eV/Å. A learned potential proposes how the ions follow a strain or a field, and directions in which it slides are pinned. That can leave one cell's modulus a fifth too high. The moduli are Voigt's averages, an upper bound. Neighbours are counted within 0.4 Å of the sum of their covalent radii but not across four-membered rings, and their means are over the atoms. The mean bond length averages each kind of bond's median. The formation energy is from the elements' crystals and molecules, whose runs had their own cutoff and k-meshes, with no correction. The electrons' responses are plain r²SCAN's. The spectrum is of independent electrons on a finer mesh, with the empty bands raised by HSE06's shift. Tauc's line is fitted where α is 100,000 to 400,000 per cm. The index is at 1550 nm, from that spectrum alone. The index leaves out the defects' absorption, below the Tauc gap or under 0.25 eV in r²SCAN. A nearly gapless cell's index can be a fifth from the others'.", "check_against_measurements": {"summary": "Against measurements on chalcogenide films and glasses, this method's mean error, and its root-mean-square error in a change, were: density 3% low and 4% (32 cases, and 1 with no value); Young's modulus 14% low and 20% (32 cases); index 7% high and 11% (18 cases); dielectric constant κ 4% high and 24% (8 cases, and 2 with no value); Tauc gap 22% low and 29% (27 cases). Over amorphous materials of all sorts, they were 1% high and 2% for 50 bond lengths, and 1% high and 13% for 53 coordination numbers. Between like materials the Tauc gap did no better than predicting no change. There were too few cases to judge dielectric constant κ. No formation energy or thermal conductivity was compared.", "properties": {"density": {"bar": "met", "least_change_taken_as_resolved": "10%"}, "Young's modulus": {"bar": "missed, with an error in a change of 20%, against a bar of 13% and 44% for predicting no change", "least_change_taken_as_resolved": "22%"}, "refractive index": {"bar": "missed, with an error in a change of 11%, against a bar of 3.5% and 22% for predicting no change", "least_change_taken_as_resolved": "13%"}, "mean bond length": {"bar": "missed, with an error in a change of 2.7% among films, against a bar of 2% and 22% for predicting no change", "least_change_taken_as_resolved": "4%"}, "mean coordination number": {"bar": "missed, with an error in a change of 13% (15% among films), against a bar of 10% and 69% for predicting no change", "least_change_taken_as_resolved": "17%"}}, "failed": {"Tauc gap, between like materials": "an error in a change of 29%, against a bar of 9% and 24% for predicting no change"}}, "atoms_in_the_cell": {"Ge": 11, "Sb": 34, "Se": 55}, "density_g_per_cm3": 4.936, "youngs_modulus_gpa": 16.935, "mean_coordination": 2.64, "mean_bond_length_angstrom": 2.594, "formation_energy_ev_per_atom": -0.149, "static_dielectric_constant": 21.611, "refractive_index": 3.285, "tauc_gap_ev": 1.226, "bulk_modulus_gpa": 14.3, "shear_modulus_gpa": 6.5, "electronic_dielectric_constant": 11.826, "hse06_gap_between_levels_at_gamma_ev": 0.869, "failures": [], "structure_from_the_learned_potential": {"cubic_cell_side_angstrom": 14.422, "positions_angstrom": {"Ge": [[8.832, 6.723, 4.048], [1.057, 0.55, 5.055], [11.733, 13.453, 10.681], [1.441, 4.419, 5.465], [3.38, 6.762, 12.307], [9.34, 14.384, 8.502], [2.051, 1.629, 11.748], [8.127, 9.973, 5.674], [10.55, 3.722, 3.86], [7.311, 4.014, 2.186], [0.591, 9.342, 6.289]], "Sb": [[5.419, 10.216, 9.296], [2.226, 6.964, 3.314], [12.449, 9.556, 2.212], [6.394, 13.136, 6.633], [9.671, 1.339, 1.333], [4.016, 13.098, 4.152], [10.772, 12.611, 6.967], [4.077, 12.145, 13.558], [6.978, 10.367, 2.146], [12.367, 3.623, 7.143], [2.714, 2.648, 0.525], [9.885, 6.307, 9.877], [11.782, 4.291, 12.264], [2.796, 4.813, 9.761], [5.99, 8.359, 6.093], [13.622, 2.795, 2.469], [10.482, 7.759, 13.505], [1.945, 10.258, 9.486], [7.565, 13.442, 12.828], [0.551, 9.142, 12.914], [2.973, 7.054, 7.927], [6.858, 8.904, 14.085], [0.793, 10.412, 2.168], [13.494, 1.37, 13.468], [4.712, 2.416, 4.561], [4.206, 8.581, 0.81], [12.865, 12.154, 4.873], [11.094, 12.788, 14.015], [10.87, 1.485, 10.106], [9.471, 10.203, 7.961], [7.418, 3.234, 8.97], [7.68, 12.228, 9.07], [4.996, 0.697, 8.949], [2.204, 0.202, 9.524]], "Se": [[0.421, 3.91, 0.369], [8.247, 1.53, 7.115], [13.493, 13.366, 12.284], [4.785, 11.031, 6.89], [8.44, 6.061, 1.777], [9.414, 9.007, 3.862], [1.267, 6.145, 11.489], [13.146, 0.39, 1.73], [11.813, 2.098, 4.989], [6.99, 8.276, 8.604], [3.239, 0.237, 6.224], [4.94, 6.062, 10.682], [12.301, 5.228, 9.871], [1.64, 0.432, 13.856], [14.122, 10.266, 10.731], [6.651, 1.652, 10.843], [5.0, 3.145, 8.001], [10.398, 0.95, 13.304], [7.373, 6.087, 5.741], [0.036, 5.872, 4.269], [8.015, 12.191, 4.785], [12.012, 9.885, 14.018], [8.526, 12.844, 0.743], [2.437, 9.102, 4.808], [5.067, 4.356, 2.71], [11.224, 11.837, 2.929], [4.031, 6.027, 0.02], [9.215, 4.979, 12.019], [0.86, 11.406, 14.214], [5.668, 8.226, 3.05], [5.233, 0.023, 13.522], [4.614, 11.571, 1.65], [12.57, 1.299, 8.186], [12.652, 12.412, 8.758], [11.203, 3.715, 1.532], [6.353, 10.993, 12.524], [10.409, 8.541, 11.032], [3.504, 5.522, 5.829], [3.252, 12.406, 10.427], [10.146, 11.961, 11.715], [7.675, 2.66, 0.282], [5.286, 0.577, 2.883], [12.8, 9.574, 5.446], [10.975, 5.861, 4.702], [0.576, 3.413, 7.393], [3.647, 3.2, 12.584], [2.059, 2.69, 3.866], [12.638, 6.341, 13.586], [1.706, 13.559, 3.098], [3.227, 9.177, 12.344], [8.326, 2.895, 4.037], [0.601, 7.873, 1.428], [1.149, 11.42, 7.261], [0.417, 7.538, 7.802], [0.008, 2.655, 11.165]]}}, "structure_relaxed_by_dft": {"cubic_cell_side_angstrom": 14.616, "positions_angstrom": {"Ge": [[9.038, 6.799, 4.304], [1.207, 0.56, 4.822], [11.834, 13.75, 10.83], [1.616, 4.427, 5.506], [3.23, 6.725, 12.559], [9.42, 0.038, 8.621], [1.976, 1.53, 11.766], [8.243, 10.086, 5.824], [10.856, 3.838, 3.951], [7.578, 4.084, 2.356], [0.592, 9.42, 6.365]], "Sb": [[5.609, 10.359, 9.578], [2.185, 7.122, 3.348], [12.335, 9.682, 2.124], [6.425, 13.171, 6.747], [9.773, 1.351, 1.373], [4.234, 13.258, 4.052], [10.896, 12.895, 6.944], [4.539, 12.088, 13.736], [7.106, 10.234, 1.928], [12.733, 3.649, 7.183], [2.743, 2.827, 0.299], [10.14, 6.589, 9.895], [12.04, 4.484, 12.247], [2.663, 4.857, 9.879], [6.119, 8.469, 6.271], [13.88, 2.789, 2.453], [10.534, 7.908, 13.579], [1.953, 10.335, 9.696], [7.617, 14.135, 13.024], [0.403, 9.241, 13.15], [2.915, 7.116, 8.059], [6.647, 8.773, 14.111], [0.5, 10.535, 2.212], [13.757, 1.36, 13.656], [4.894, 2.378, 4.626], [4.3, 8.361, 0.993], [13.066, 12.14, 4.949], [11.207, 13.181, 14.2], [10.987, 1.595, 10.275], [9.628, 10.485, 8.078], [7.256, 3.287, 9.05], [7.786, 12.391, 9.246], [4.903, 0.682, 8.891], [2.161, 0.012, 9.592]], "Se": [[0.361, 3.923, 0.253], [8.152, 1.557, 7.269], [13.576, 13.506, 12.473], [4.828, 11.108, 7.152], [8.74, 6.125, 2.013], [9.623, 9.084, 4.12], [1.137, 6.157, 11.639], [13.399, 0.38, 1.663], [12.137, 2.176, 5.032], [7.143, 8.425, 8.804], [3.298, 0.209, 6.142], [4.782, 6.134, 10.852], [12.581, 5.532, 9.91], [1.711, 0.436, 13.934], [14.309, 10.363, 10.898], [6.436, 1.65, 10.86], [4.828, 3.166, 8.057], [10.747, 1.168, 13.572], [7.507, 6.186, 5.946], [0.121, 5.844, 4.359], [7.892, 12.22, 4.81], [11.945, 10.119, 14.174], [8.662, 13.505, 0.825], [2.43, 9.268, 4.859], [5.326, 4.415, 2.881], [11.297, 11.953, 3.065], [3.928, 5.791, 0.024], [9.469, 5.208, 11.999], [0.844, 11.484, 14.451], [5.939, 8.282, 3.2], [5.171, 14.594, 13.779], [4.749, 11.528, 1.726], [12.66, 1.335, 8.293], [12.654, 12.595, 8.918], [11.632, 4.002, 1.703], [6.938, 11.504, 12.879], [10.597, 8.806, 11.134], [3.597, 5.654, 5.943], [3.188, 12.502, 10.678], [10.129, 12.434, 11.908], [7.878, 2.815, 0.363], [5.517, 0.598, 2.879], [13.023, 9.556, 5.454], [11.145, 5.908, 5.03], [0.73, 3.277, 7.367], [3.586, 3.138, 12.484], [2.343, 2.828, 3.826], [12.711, 6.482, 13.755], [1.964, 13.777, 2.92], [3.094, 9.11, 12.789], [8.657, 2.919, 4.141], [0.463, 7.982, 1.564], [1.086, 11.468, 7.484], [0.373, 7.569, 7.815], [14.551, 2.535, 11.166]]}}, "run_times": ["melt and quench on a learned NEP in LAMMPS, and an anneal on PET-MAD-S 1.6, 6 runs (100 atoms): 1,097 to 1,552 s each on 4 vCPUs (AMD EPYC).", "r²SCAN+rVV10 relaxation in VASP, 6 runs (100 atoms): 1,057 to 2,358 s each on 16 vCPUs (AMD EPYC).", "r²SCAN response to a field in VASP, 4 runs (100 atoms): 2,224 to 4,749 s each on 16 vCPUs (AMD EPYC).", "r²SCAN+rVV10 force constants in VASP, 4 runs (100 atoms): 661 to 896 s each on 16 vCPUs (AMD EPYC, Intel Xeon).", "r²SCAN+rVV10 elastic constants in VASP, 6 runs (100 atoms): 673 to 1,803 s each on 16 vCPUs (AMD EPYC, Intel Xeon).", "HSE06 levels in VASP, 4 runs (100 atoms): 174 to 258 s each on 16 vCPUs (AMD EPYC, Intel Xeon).", "r²SCAN optical spectrum in VASP, 4 runs (100 atoms): 590 to 813 s each on 16 vCPUs (AMD EPYC)."]}